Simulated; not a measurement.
{"formula": "La4SnAsTe2", "space_group": "P2/m", "property": "plasma frequency and Fermi velocity", "method": {"name": "r²SCAN+rVV10", "program": "The DFT code and BoltzTraP2 26.3.1", "known_error": "In our tests on 28 metals, its plasma frequencies missed the measured ones by 13% in the median and were mostly too high, most of all in the magnets Fe and FeSn, at 1.7 and 2.6 times the measured."}, "notes": ["BoltzTraP2 interpolated the bands from 562 irreducible k-points. The sums over the Fermi surface are at 300 K, without spin–orbit coupling. The plasma frequency is Drude's, unscreened. All electrons are taken to have one mean free path λ, which isn't calculated. Correlations that make electrons heavier are left out."], "structure": {"cell": {"a": 7.849, "b": 4.535, "c": 7.916, "beta": 109.33}, "sites": [["La", "2m", 0.2626, 0, 0.7709], ["La", "2n", 0.2512, 0.5, 0.2351], ["Sn", "1a", 0, 0, 0], ["As", "1e", 0.5, 0.5, 0], ["Te", "1f", 0, 0.5, 0.5], ["Te", "1g", 0.5, 0, 0.5]], "relaxed_in": "r²SCAN+rVV10", "starting_structure": "a calculated one from the Alexandria database"}, "values": {"plasma_frequency_eV": 3.06, "rms_fermi_velocity_1e5_m_per_s": 6.25, "resistivity_times_mean_free_path_1e-16_ohm_m2": 32.9, "lowest_plasma_frequency_eV": 2.98, "highest_plasma_frequency_eV": 3.1, "resistivity_times_mean_free_path_along_best_axis_1e-16_ohm_m2": 32.0, "resistivity_times_mean_free_path_along_worst_axis_1e-16_ohm_m2": 33.8}, "ground_state": {"method": "r²SCAN+rVV10", "program": "dft", "energy_above_hull_meV_per_atom": 12, "magnetic_order": "none"}, "notes_on_the_results": {"notes": ["The plasma frequency is 3.10 eV along b, 3.09 at 14° from [10−1] and 2.98 at 13° from [101], with a root mean square of 3.06. On their own k-mesh, these sums have 0.30 states per eV and atom at the Fermi level.", "The resistivity times λ is 32.0 × 10⁻¹⁶ Ω m² along b, 33.1 at 4° from a and 33.8 at 4° from the normal to the ab plane, with a harmonic mean of 32.9."]}, "run_times": {"this_property": ["r²SCAN+rVV10 single point with band energies, 5 runs (8 atoms, 168 k-points): from 13 s (bands at 78 k-points) to 23 s (bands at 562 k-points) on 16 vCPUs (AMD EPYC), summing to 93 s.", "BoltzTraP2, band interpolation and Boltzmann transport, 3 runs (8 atoms): from 3 s (2 bands, 78 irreducible k-points) to 4 s (3 bands, 562 irreducible k-points) on 4 vCPUs (AMD EPYC), summing to 10 s.", "Together these used 25 vCPU-minutes."]}}